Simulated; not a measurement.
{"formula": "RuSb2", "space_group": "Pnnm", "property": "an insulator's gap by self-consistent GW, with excitons in the screening", "method": {"name": "QSGW with the vertex, starting from the crystal as relaxed in r²SCAN", "program": "VASP 6.6.1; our DFT code", "as_run": ["QSGW with the vertex, by VASP on top of our DFT code's G₀W₀, on the structure that r²SCAN relaxed in our DFT code, without spin–orbit coupling or phonons. Starting from HSE06, the levels and orbitals are iterated in both G and the screening, first plainly and then with the attraction between electrons and holes in the screening."], "by_quantity": ["band gap, least direct gap: QSGW with the vertex"], "in_general": "Quasiparticle self-consistent GW, with a vertex that adds the attraction between electrons and holes to its screening, and so removes most of plain QSGW's excess. A like method missed measured gaps by 0.3 eV on average over 101 crystals (Großmann and colleagues, 2025). Spin–orbit coupling and phonons, which both narrow gaps, are left out. Our DFT code calculates the first step and VASP the further cycles. Our own scripts extrapolate the first step in plane waves and k-points, add the cycles' change, corrected for their coarse mesh, and interpolate onto denser bands."}, "notes": ["QSGW with the vertex, by VASP on top of our DFT code's G₀W₀, on the structure that r²SCAN relaxed in our DFT code, without spin–orbit coupling or phonons. Starting from HSE06, the levels and orbitals are iterated in both G and the screening, first plainly and then with the attraction between electrons and holes in the screening.", "The attraction between electrons and holes makes the electrons screen more strongly, and that is what narrows the gap.", "Spin–orbit coupling on Sb can narrow the gap by tenths of an eV or more where its p or d states form a band edge, above all a degenerate one."], "structure": {"cell": {"a": 5.979, "b": 6.714, "c": 3.214}, "sites": [["Ru", "2a", 0, 0, 0], ["Sb", "4g", 0.1825, 0.3588, 0]], "relaxed_in": "r²SCAN", "starting_structure": "a measured one from the Crystallography Open Database"}, "values": {"band_gap_by_QSGW_with_the_vertex_in_eV": 0.13, "least_direct_gap_by_QSGW_with_the_vertex_in_eV": 0.69}, "notes_on_the_results": {"notes": ["Band gap by QSGW with the vertex: 0.13 eV, indirect, from the zone-boundary point k = (0.5, 0.5, 0.5) to a point near k = (0, 0, 0.25). The least direct gap is 0.69 eV, at a point near k = (0, 0.28, 0.25). Here k is in the reciprocal axes of the conventional cell.", "Between the two edge states HSE06 gives a gap of 0.49 eV, one step of GW from it gives 0.56, QSGW gives 0.22 and QSGW with the vertex gives 0.13."], "on_the_method": {"caveats": ["The vertex's step is from 16 k-points, with 18 filled bands and 34 empty ones. The numerical error is about ±0.23 eV, its largest part from the wide broadening with which the cycles were run."], "uncertainty_of_the_calculation": {"band gap": "0.23 eV"}}}, "run_times": {"this_calculation": ["Our DFT code, G₀W₀@HSE06 quasiparticle energies with their ground state, 2 runs (6 atoms, 339 bands, 100 eV screening cutoff): 2.6 min (6 k-points) and 7.4 min (32 k-points) on 4 vCPUs (Intel Xeon).", "Our DFT code, G₀W₀@HSE06 quasiparticle energies with their ground state, 4 runs (6 atoms): from 78 s (6 k-points, 373 bands, 105 eV screening cutoff) to 9.1 min (128 k-points, 339 bands, 100 eV screening cutoff) on 16 vCPUs (AMD EPYC), summing to 17 min.", "Our DFT code, r²SCAN single point with band energies (6 atoms, 168 k-points, bands at 25 k-points): 5 s on 4 vCPUs (AMD EPYC)."]}}